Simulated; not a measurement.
{"formula": "Sc2Fe3Si", "space_group": "Amm2", "property": "magnetocrystalline anisotropy and orbital moments", "method": {"name": "r²SCAN with spin–orbit coupling, in the projected form, by second variation, summed by tetrahedra, without the spins' canting", "program": "dft", "known_error": "On 20 ferromagnetic metals in our tests, given their measured structures and orders, it had the measured easy direction for 16 and the anisotropy constant within a factor of two for 10, but another order can reverse its sign. r²SCAN has no unique form for spins that can tilt. On 60 random magnets with small cells, in the DFT code but with smearing, older PAW data and coarser k-meshes, the spin–orbit part in its multicollinear form, which we trust less, differed from the projected form's by a median of 21%, and had the other sign for 6."}, "notes": ["The anisotropy field is 2K/M, the magnetic hardness is √(K/μ₀M²), and the bound on the energy product is for a coercivity as large as that field.", "The anisotropy is for 0 K, and includes the dipolar energy. We haven't tested the orbital moments against measurements.", "An element's sites are numbered as they come in the structure.", "The remaining notes are on the crystal's structure and ground state.", "r²SCAN puts the magnetic metals Cr, Fe and Co too low in energy beside many of their compounds, so one that has been made can seem unstable, most of all where that element is among its competing phases.", "r²SCAN can give a metal moments that are too large, or that the real one lacks, and can choose the wrong order."], "caution": "The crystal's structure or ground state is in some doubt; see the notes after the results.", "structure": {"cell": {"a": 8.059, "b": 5.045, "c": 8.681}, "sites": [["Sc", "4c", 0.1868, 0, 0], ["Sc", "4c", 0.3079, 0, 0.3374], ["Fe", "2a", 0, 0, 0.499], ["Fe", "2b", 0.5, 0, 0.8338], ["Fe", "4c", 0.2485, 0, 0.6695], ["Fe", "4d", 0, 0.2486, 0.2508], ["Si", "4e", 0.5, 0.2476, 0.0855]], "relaxed_in": "r²SCAN", "starting_structure": "a calculated one from the Materials Project"}, "values": {"anisotropy_constant_MJ_per_m3": 0.43, "anisotropy_energy_meV_per_magnetic_atom": 0.078, "easy_axis": "b", "direction_is_clear_of_the_k_point_error": true, "anisotropy_field_T": 1.5, "magnetic_hardness_parameter": 1.05, "bound_on_the_energy_product_kJ_per_m3": 96, "spin_magnetisation_T": 0.7, "orbital_moments_μB": {"spins along b": {"Sc1": -0.003, "Sc2": -0.003, "Fe1": 0.046, "Fe2": 0.058, "Fe3": 0.05, "Fe4": 0.04}, "spins along a": {"Sc1": -0.004, "Sc2": -0.008, "Fe1": 0.044, "Fe2": 0.049, "Fe3": 0.043, "Fe4": 0.044}}}, "ground_state": {"method": "r²SCAN", "program": "dft", "energy_above_hull_meV_per_atom": 85, "magnetic_order": "ferrimagnetic"}, "notes_on_the_results": {"notes": ["Spin–orbit coupling is added to the collinear state by second variation. In r²SCAN the spin moments within atomic spheres are Sc1 −0.57, Sc2 −0.46, Fe1 2.57, Fe2 2.34, Fe3 2.40, Fe4 2.56, Si −0.03 μB. The magnetic atoms are taken to be those of Fe1, Fe2, Fe3 and Fe4.", "The easiest direction is b. Spins along a cost 0.078 meV per magnetic atom more, and along c, the hardest, 0.079. The barrier between the first two is K = 0.43 MJ/m³, to within about 0.02 from the k-points and how they are summed.", "In meV per magnetic atom, the energy along a less that along b is made of +0.082 from spin–orbit coupling in second variation with smearing, +0.003 from removing the smearing and −0.007 from the dipolar fields between the atoms (without a sample's shape). Half the change in each element's spin–orbit energy is Sc −0.002, Fe +0.085, Si −0.002. That splits what two elements cause together equally between them, and would add up to the first part if second order were exact.", "Orbital moments are means over a site's atoms, projected on orthogonalised (Löwdin) atomic orbitals, in second variation, and positive where parallel to the atom's spin.", "The dipolar part is summed over the spin density of the run without spin–orbit coupling. It leaves out each atom's field on itself, taking an atom to be all the points that lie nearest to it.", "In its projected form, r²SCAN sees the spin density only along the direction that is being tested, so a tilt of the spins away from that direction has no exchange field. Symmetry lets the spins cant when they lie along some of these directions. The projected form leaves out the energy of that canting, which can exceed the whole anisotropy, and reverse its sign.", "The finest k-mesh has 2,048 points. The directions' energies are summed on it by tetrahedra, which have no smearing but converge more slowly with the k-mesh. The density, the spin and orbital moments and the elements' shares have a Gaussian smearing of 0.1 eV. The PAW data and the cutoff, of 561 eV, are the defaults of the DFT code.", "The remaining notes are on the crystal's structure and ground state.", "The crystal lies 85 meV per atom above another structure of this formula, one from the Materials Project in space group P6_3/mmc."]}, "run_times": {"this_property": ["r²SCAN single point (12 atoms, 256 k-points, spin-polarised): 33 s on 8 vCPUs (Intel Xeon).", "NumPy and SciPy, dipolar sum over the spin density: 4 s on 8 vCPUs (Intel Xeon).", "r²SCAN single point with force-theorem magnetic anisotropy, continued from the converged state (12 atoms, 256 k-points, 2,048-point k-mesh for the non-self-consistent bands, spin-polarised): 4.3 min on 8 vCPUs (Intel Xeon).", "Together these used 39 vCPU-minutes."]}}